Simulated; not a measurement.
{"formula": "CuScO2", "space_group": "P6_3/mmc", "property": "point defect", "of": {"defect": "Sc on Cu's site"}, "method": {"name": "r²SCAN supercell at one k-point, searched from several starting structures in PBEsol, relaxed in VASP, given its energies by single points in our DFT code, corrected for its size, and set against HSE06's band edges", "program": "VASP 6.6.1 for the supercells' structures, with our DFT code for their energies, our DFT code for the band edges and the permittivity, and pydefect 0.10.1 for the correction", "known_error": "This sort of defect wasn't checked systematically, but donors' levels deeper than 0.1 eV were 0.4 eV from measured ones on average, and anion vacancies' 0.6 eV; formation energies were 0.5 eV off for Schottky and Frenkel pairs, nearly all in halides, and a like calculation of neutral oxygen vacancies was 0.8 eV off. All those tests but the oxygen vacancies' had VASP's energies for the supercells, and not our DFT code's. The cells weren't relaxed again in our DFT code, which would usually change the energies only slightly. A capture's relaxation and emission peak are more sensitive to that."}, "notes": ["Charges from +2 to −4 were calculated, in a supercell of 72 atoms whose images lie 9.6 Å apart. There, at one mean-value k-point, away from Γ, VASP relaxed 20 defect structures with PBEsol, and then, with r²SCAN, the best at each charge that the defect held. A relaxation stops, often at its first step in the second functional, once it is predicted to gain under 4 meV more in the first or 8 meV in the second, and that gain is counted. One that runs out of steps may have up to 50 meV left. The size correction (after Kumagai and Oba) uses a static permittivity of 8.0 to 14.7 by axis.", "Where Sc has a partly filled d or f shell, its levels are less sure, since r²SCAN misplaces such a shell.", "O₂ is taken as no richer than at 1000 K and 1 bar, and all else is at 0 K.", "The remaining notes are on the crystal's structure and ground state.", "r²SCAN binds monovalent Cu in oxides too weakly against divalent Cu and the metal, by about 0.1 eV for each Cu atom in our test against measurement. So it makes Cu₂O unstable against CuO and Cu, though the real one is stable.", "r²SCAN puts Cu's and Ag's filled d levels too high, so such a compound's gap is typically 0.8 to 1.5 eV too narrow, and can close."], "structure": {"cell": {"a": 3.216, "c": 11.351}, "sites": [["Cu", "2c", "1/3", "2/3", 0.25], ["Sc", "2a", 0, 0, 0], ["O", "4f", "1/3", "2/3", 0.0895]], "relaxed_in": "r²SCAN", "starting_structure": "a measured one from the Crystallography Open Database"}, "values": {"host_band_gap_eV": 3.67, "stable_charges": [2, 1, 0, -1, -2, -4], "further_charges_may_be_stable": true, "transition_levels": [{"charges": "+2/+1", "above_valence_band_eV": 2.03, "below_conduction_band_eV": 1.64}, {"charges": "+1/0", "above_valence_band_eV": 2.45, "below_conduction_band_eV": 1.21}, {"charges": "0/-1", "above_valence_band_eV": 2.73, "below_conduction_band_eV": 0.93}, {"charges": "-1/-2", "above_valence_band_eV": 2.79, "below_conduction_band_eV": 0.87}, {"charges": "-2/-4", "above_valence_band_eV": null, "below_conduction_band_eV": null}], "formation_energy_with_fermi_level_at_valence_band_top_eV": {"+2": 1.59, "+1": 3.62, "0": 6.08, "-1": 8.81, "-2": 11.61, "-3": 14.69, "-4": null}, "formation_energy_with_fermi_level_in_mid_gap_eV": 5.26, "growth_for_these_energies": {"favours_the_defect": "most", "chemical_potentials_from_elements_at_0_K_eV": {"Sc": -7.33, "Cu": 0.0}, "in_equilibrium_with": ["the phases into which the crystal would decompose, in its place", "elemental Cu", "solid Sc₂O₃ from the Materials Project"]}, "unpaired_electrons": {"+2": 0, "+1": 1, "0": 0, "-1": 1, "-2": 0, "-4": 0}, "capture_of_a_carrier": {"charge_before": 1, "captures": "hole", "zero_phonon_line_eV": 2.03, "relaxation_energy_eV": 0.47, "mean_phonon_energy_meV": 68, "huang_rhys_factor": null, "classical_barrier_to_nonradiative_capture_eV": null, "emission_peak_if_radiative_eV": 1.56, "emission_width_at_300_K_eV": 0.45}}, "ground_state": {"method": "r²SCAN", "program": "our DFT code", "energy_above_hull_meV_per_atom": 12, "magnetic_order": "none"}, "notes_on_the_results": {"notes": ["Aligned by the mean electrostatic potential, HSE06's valence-band top lies 0.69 eV below r²SCAN's, and its conduction-band bottom 0.36 eV above r²SCAN's, whose gap is 2.62 eV with the supercell's settings. Unless it is said below, a deep level stays put while those edges move, so its depth changes by that edge's shift.", "The formation energies and levels are from single points in our DFT code with r²SCAN, at the same k-point, on the structures that VASP relaxed: the perfect cell's and the defect's at charges of +2, +1, 0, −1, −2, −3 and −4. The elements' energies are our DFT code's too, as the chemical potentials are. The structures, the spins, the orbitals that decide which states count and the relaxation that follows a capture are VASP's. So are r²SCAN's own gap and band edges above, and the energy by which the perfect crystal traps a carrier, which therefore compares only roughly with the energies here.", "A charge between −2 and −4 may be stable too.", "At a charge of +2, it has 2 O at 1.94 Å, where Cu had 2 O at 1.82 Å, and lies 1.0 Å off the site. At a charge of +1, with one unpaired electron and 62% of the atoms' spin on one Sc, it has 2 O at 1.99 Å, where Cu had 2 O at 1.82 Å, and lies 0.9 Å off the site. At a charge of 0, it has 2 O at 1.96 Å, where Cu had 2 O at 1.82 Å. At a charge of −1, with one unpaired electron and 42% of the atoms' spin on one Sc, it has 2 O at 1.98 Å, where Cu had 2 O at 1.82 Å. At a charge of −2, it has 2 O at 1.97 Å, where Cu had 2 O at 1.82 Å, and 2 Cu atoms have moved 0.7 Å towards the defect's site.", "These energies put the crystal 12 meV per atom above its competing phases of other formulas, which is within the functional's error, so it is taken as level with them, which narrows the chemical potentials' range or fixes them.", "At a charge of +1 the defect can capture a hole from the valence-band top, which frees 2.03 eV. The atoms then move, by 1.4 amu^½ Å in mass-weighted distance, and give 0.47 eV to phonons, so the emission peaks at 1.56 eV. Of that relaxation, 0.25 eV is the correction for the cell's size, mostly for the ions' polarisation beyond it. The motion and its forces are only those within the cell. By the forces that set off that motion, the phonons' mean energy is 68 meV. That makes the band 0.42 eV wide at half its height in the cold, and 0.45 eV at 300 K. The classical barrier to capture and the Huang–Rhys factor are too sensitive to the small forces that were left on the initial structure to be given. Any error in HSE06's gap passes into these energies. Stiff modes rule the phonons' mean energy, so a Huang–Rhys factor made from it would be a lower bound. In our tests in GaN, this method's emission peaks were 0.15 to 0.9 eV too low.", "By this method, the last electron at a charge of −4 is bound hardly more deeply, if at all, than one that traps itself in the perfect crystal, which gains perhaps 0.50 eV with its self-interaction avoided. So it may belong or pass to the host, and that charge may not be stable. The charge −1 is stable by only 0.03 eV, which is within this method's error, so it may not be stable at all. Its structure at a charge of −4 isn't described here, and may differ by bonds that are broken or made. Only the nearest neighbours are listed, so longer bonds may be left out. HSE06 often makes so wide a gap too narrow, by a few tenths of an eV or, in the widest, by over 2 eV, so levels may lie further from one edge or both than is given, and one just inside the true gap may be missed. The edges' error also passes into the formation energies of charged states, and of those with a shallow or localised carrier.", "At one or more charges, the potentials at the distant atoms, on which the correction for the supercell's size is aligned, disagree among themselves. So that correction is unusually uncertain there, and the values that it's likeliest to spoil aren't given."]}, "run_times": {"this_property": ["Our DFT code, r²SCAN single point, 9 runs: from 5 s (8 atoms, 98 k-points) to 39 s (72 atoms, 1 k-point, spin-polarised, charged cell) on 4 vCPUs, summing to 3.8 min.", "Our DFT code, HSE06 single point with band energies (8 atoms, 98 k-points, bands at 4 k-points): 30 s on 16 vCPUs (AMD EPYC).", "Our DFT code, r²SCAN single point with band energies (8 atoms, 243 k-points, bands at 4 k-points): 5 s on 4 vCPUs (AMD EPYC).", "Our DFT code, r²SCAN DFPT Γ-point phonons, permittivity and Born charges with their ground state (8 atoms, 243 k-points, further k-points of its own for the field's response): 18 s on 16 vCPUs (AMD EPYC).", "pydefect, finite-size charge corrections, 24 runs: 2 to 3 s each on 4 vCPUs (AMD EPYC), summing to 61 s.", "Its runs, timed or not, include those on the perfect crystal, and any on an element, but not those behind its hull of competing phases."]}}